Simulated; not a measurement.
{"formula": "C10H14Cl2N4O7P2", "space_group": "C2/c", "property": "point defect", "of": {"defect": "O vacancy", "site": ["O", "8f", 0.1573, 0.2962, 0.7824]}, "method": {"name": "r²SCAN+rVV10 supercell at one k-point, searched from several starting structures in PBEsol, corrected for its size, and set against HSE06's band edges", "program": "VASP 6.6.1, with our DFT code for the band edges and the permittivity, and pydefect 0.10.1 for the correction", "known_error": "Seven anion vacancies' levels were 0.6 eV from measured ones on average; formation energies were 0.5 eV off for Schottky and Frenkel pairs, nearly all in halides, and a like calculation of neutral oxygen vacancies was 0.8 eV off."}, "notes": ["Only the nearest neighbours are listed, so longer bonds may be left out.", "The remaining notes are on the crystal's structure and ground state.", "In a crystal of molecules, the gap in r²SCAN+rVV10 was typically 35 to 45% narrower than by G₀W₀ in our tests."], "caution": "Some of these results are doubtful; see the notes after them.", "values": {"stable_charges": null, "transition_levels": null, "formation_energy_with_fermi_level_at_valence_band_top_eV": null, "formation_energy_with_fermi_level_in_mid_gap_eV": null}, "structure": {"cell": {"a": 16.771, "b": 11.08, "c": 11.107, "beta": 129.59}, "sites": [["C", "8f", 0.1222, 0.1736, 0.4041], ["C", "8f", 0.123, 0.2126, 0.1937], ["C", "8f", 0.1276, 0.2993, 0.4312], ["C", "8f", 0.1315, 0.334, 0.2214], ["C", "8f", 0.1325, 0.3783, 0.3411], ["H", "8f", 0.1041, 0.0445, 0.2515], ["H", "8f", 0.1249, 0.0013, 0.4709], ["H", "8f", 0.119, 0.1731, 0.1008], ["H", "8f", 0.1096, 0.1125, 0.5664], ["H", "8f", 0.129, 0.3298, 0.5253], ["H", "8f", 0.1374, 0.475, 0.3605], ["H", "8f", 0.2277, 0.3175, 0.8852], ["P", "8f", 0.1023, 0.1914, 0.7986], ["O", "4e", 0, 0.7415, 0.25], ["O", "8f", 0.0682, 0.0935, 0.6807], ["O", "8f", 0.1573, 0.2962, 0.7824], ["O", "8f", 0.1662, 0.148, 0.9651], ["N", "8f", 0.1213, 0.0909, 0.4892], ["N", "8f", 0.1182, 0.1363, 0.2837], ["Cl", "8f", 0.1421, 0.4304, 0.1105]], "relaxed_in": "r²SCAN+rVV10", "starting_structure": "a measured one from the Crystallography Open Database"}, "ground_state": {"method": "r²SCAN+rVV10", "program": "our DFT code", "energy_above_hull_meV_per_atom": 172, "magnetic_order": "none"}, "notes_on_the_results": {"notes": ["Charges from +2 to −2 were calculated, in a supercell of 78 atoms whose images lie 10.1 Å apart. There, at one mean-value k-point, away from Γ, VASP relaxed ten defect structures with PBEsol, and then, with r²SCAN+rVV10, the best at each charge that the defect held. A relaxation stops, often at its first step in the second functional, once it is predicted to gain under 4 meV more in the first or 8 meV in the second, and that gain is counted. One that runs out of steps may have up to 50 meV left. The size correction (after Kumagai and Oba) uses a static permittivity of 3.9 to 4.7 by axis. Of three sites it is on the one that is lowest at a charge of 0, by 0.44 and 0.63 eV in PBEsol. Its other charges were started only there, and on another site its levels may differ. Of the four sites that O has, only three were calculated.", "The band edges are HSE06's, by our DFT code, 3.6 eV apart. Aligned by the mean electrostatic potential, HSE06's valence-band top lies 0.40 eV below r²SCAN+rVV10's, and its conduction-band bottom 0.43 eV above r²SCAN+rVV10's, whose gap is 2.78 eV with the supercell's settings. Unless it is said below, a deep level stays put while those edges move, so its depth changes by that edge's shift.", "The defect's levels aren't settled, since at a charge of +2 and −2 the whole cell rearranged. Started from the same rearrangement, the perfect supercell gains nothing that matters in PBEsol, so the rearrangement is the defect's own, and reaches too far for this cell.", "The study goes on without counting those runs of the defect, so none of the numbers below is settled. That leaves no calculated state at a charge of +2 and −2, though one there may be stable. It may lie far lower, so any formation energy below may be far too high, and any charge beyond those that were calculated is a guess. The states that are counted give no level in the gap.", "At a charge of 0, one H atom nearby moves 1.0 Å, into the empty site, and then has 1 P at 1.40 Å.", "Formation energy, not settled: 1.65 eV with the Fermi level in mid-gap (1.65 eV at the valence-band top and 1.65 eV at the conduction-band bottom), with a chemical potential, counted from the element at 0 K, of −2.08 eV for O, in equilibrium with elemental C, solid CO₂ from the Materials Project, solid NH₄Cl from the Materials Project, solid HPO₃ from our own calculations and solid (NH₄)₄P₄O₁₂ from the Materials Project. By these energies the crystal can't form from Cl₂, H₂, N₂ and O₂ at 1000 K and 1 bar (−1.20 eV for Cl, −0.71 eV for H, −1.03 eV for N and −1.10 eV for O), so, of the growths that its competing phases allow, the one that needs the least of those gases is taken, whether or not it is the best. These energies put the crystal 171 meV per atom above its competing phases of other formulas, so it is taken as level with them, which narrows the chemical potentials' range or fixes them.", "At a charge of +2 and −2 at least one starting structure didn't settle, or rearranged the whole cell, and is left out.", "These further numbers aren't settled. States at a charge of +2 and −2 aren't counted, since the whole cell rearranged. If they are counted, then by r²SCAN+rVV10's own states, at +2, 0 and −2, (+2/0) lies 0.69 eV above the valence-band top, and the uncounted state at a charge of −2 misses being stable by 0.73 eV. A carrier in a wide orbital is counted from its band edge there, and moves with it from r²SCAN to HSE06. The energy of so spread an electron depends on the cell. At its one k-point, the perfect crystal's lowest empty level lies 0.01 eV above the conduction-band bottom."]}, "run_times": {"this_property": ["Our DFT code, r²SCAN single point, 2 runs (78 atoms): 9 s (16 k-points) and 25 s (60 k-points) on 16 vCPUs (Intel Xeon).", "Our DFT code, r²SCAN single point with band energies, 3 runs (78 atoms): from 20 s (3×3×3 k-mesh, bands at 4 k-points) to 31 s (16 k-points, bands at 25 k-points) on 16 vCPUs (Intel Xeon), summing to 77 s.", "Our DFT code, HSE06 single point with band energies (78 atoms, 16 k-points, bands at 1 k-point): 4.8 min on 32 vCPUs (Intel Xeon).", "Our DFT code, r²SCAN DFPT Γ-point phonons, permittivity and Born charges with their ground state (78 atoms, 24 k-points, further k-points of its own for the field's response): 9.4 min on 16 vCPUs (Intel Xeon).", "pydefect, finite-size charge corrections, 10 runs: 2 to 3 s each on 4 vCPUs, summing to 25 s.", "Its runs, timed or not, include those on the perfect crystal, and any on an element, but not those behind its hull of competing phases."]}}